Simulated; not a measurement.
{"property": "adsorption energy", "adsorbate": "EtSH", "adsorbate_name": "ethanethiol", "adsorbate_formula": "C2H6S", "surface": "bare Cu₂O(111)", "series": ["Adsorption of H2S and the thiols, RSH, on bare Cu₂O(111), changing the group R", "Adsorption of ethyl compounds, EtX, on bare Cu₂O(111), changing the head group X", "Adsorption of EtSH on bare oxides, changing the oxide"], "definition": "The energy of the slab with one adsorbate, less those of the relaxed clean slab and the free adsorbate, so that a negative one means binding. It has no zero-point, thermal or spin–orbit term.", "method": "Plane-wave PAW DFT, with a dipole correction and Gaussian smearing of 0.01 eV, extrapolated to none. r²SCAN+rVV10 relaxed the slabs at a cutoff of 570 eV with the Γ point. rev-vdW-DF2, RPBE-D3, HSE06-D3 and ωB97M-V are self-consistent single points on those structures, at 510 eV (570 for ωB97M-V). D3 is the dftd3 library's, with zero damping for RPBE and Becke–Johnson damping for HSE06. The free adsorbate is in a box, at Γ, relaxed from a conformer that the learned potential OrbMol chose. The DFT code's cutoffs are the middle of a smooth edge, and its single points have its search for lower electronic states. The slab's runs have no spin, and that with the adsorbate was tested for a magnetic state.", "slab": "The slab was cut from the bulk crystal, with 4 trilayers, of which the lowest 2 are held. Its back is bare and relaxed. Its cell has 32 O and 64 Cu, and one adsorbate on one side, which is 0.81 per nm².", "search": "The learned potential PET-MAD with D3 proposed poses from 80 starts and 48 further moves. DFT took a few steps in 10 trials, and went on to relax 4. The search was for the whole molecule, and didn't look for its reactions, whose products may lie much lower. Starts were put in contact, so a barrier may lie between the gas and a structure here.", "known_errors": "Against 25 measured energies of small molecules on bare MgO, TiO₂ and ZnO, r²SCAN+rVV10 passed our check. It missed them by 0.12 eV on average (20% of their mean), always binding too strongly, and changes between like cases by 0.08 eV (23%). The other methods' errors in the energies were 9% in rev-vdW-DF2, 17% in RPBE-D3, 24% in HSE06-D3 and 19% in ωB97M-V. None of those adsorbates had S, so this case counts as unchecked. In 76 adsorptions of molecules on silicon and, less often, its oxide and nitride, mostly weak ones, the mean differences from our values corrected to CCSD(T) were 8% (0.05 eV) for r²SCAN+rVV10, 10% for rev-vdW-DF2, 12% for ωB97M-V, 15% for RPBE-D3 and 17% for HSE06-D3. In 70 random cases, two searches that were at least as thorough as this one differed by over 0.05 eV in five (by up to 1.2 eV, or about 50%), and in a sixth only one of them found a minimum with the molecule whole. So a lower structure is missed in a few per cent or more. In 25 cases, 1.3 to 2 times the area moved the energy by 0.02 eV on average (1%), and 0.19 at most. In 27 cases on nine crystalline faces, a slab half as thick again moved it by 0.01 eV on average (1%) and 0.08 at most, but on rutile TiO₂(110) the thickness moved it by up to 0.3 eV (12%).", "notes": ["This is the stoichiometric face, whose singly bonded Cu have sunk sideways, 1.6 Å from their sites, and move easily. A face without them may be more stable, and wasn't tried.", "The energies here count from a higher, metastable form."], "doubts": ["Some of these results are doubtful; see the notes after them."], "adsorption_energy_eV": {"r²SCAN+rVV10": -1.65, "rev-vdW-DF2": -1.51, "RPBE-D3": -1.65, "HSE06-D3": -1.78, "ωB97M-V": -1.71}, "agreement": "The 5 functionals agree on the sign. They span 0.27 eV, or 16% of r²SCAN+rVV10's value.", "log10_of_the_desorption_rate_per_s": {"about": "Only an estimate, which takes the binding energy for the barrier. Its prefactor of 1e16 per second is assumed, and could be off by two or three powers of ten. Each 0.1 eV of error in the energy is about another, and r²SCAN+rVV10 mostly binds too strongly, so the true rate is probably higher, and may lie outside the range. A reaction may come first.", "150 °C": {"r²SCAN+rVV10": -4, "range_over_the_functionals": [-5, -2]}, "300 °C": {"r²SCAN+rVV10": 1, "range_over_the_functionals": [0, 3]}}, "in_r²SCAN+rVV10": {"geometry": {"about": "A bond here is a distance within 0.4 Å of the sum of two covalent radii, or 0.3 Å with H.", "binding": "Its S is bonded to 1 Cu of the surface.", "bonds_to_the_surface": {"adsorbate S (which had bonds to 1 C and 1 H) to surface Cu (which had bonds to 1 O)": {"ang": [2.15], "bond_index_ICOBI": [0.45]}}, "height_of_its_lowest_S_over_the_outermost_O_ang": 1.51, "its_most_changed_bonds_free_and_adsorbed_ang": {"S–C": [[1.822, 1.842]]}, "angles_free_and_adsorbed_deg": {"at its bonded S": [[96.6], [98.5]]}, "largest_move_in_the_slab_but_for_H_ang": {"Cu": 1.11}, "shortest_distance_to_its_periodic_images_ang": 8.13}, "parts_of_the_energy_eV": {"straining_the_slab": 0.34, "straining_the_adsorbate": 0.04, "joining_the_two_in_those_shapes": -2.03}, "rVV10's_term_within_the_whole_eV": -0.29, "bader_charges_e": {"net_on_the_adsorbate's_atoms": 0.16, "at_its_closest_bonds_before_and_after": {"adsorbate S (which had bonds to 1 C and 1 H)": [0.0, 0.0], "surface Cu (which had bonds to 1 O)": [0.32, 0.47]}}, "dipole_of_the_free_adsorbate_debye": 1.72, "shift_of_the_vacuum_level_on_adsorption_eV": -0.96, "structure": {"about": "In Å, from the slab's nearest atom, with z along the outward normal.", "cell_ang": [[11.965, 0.0, 0.0], [-5.982, 10.362, 0.0], [0.0, 0.0, 30.0]], "adsorbate": ["C 2.03 0.72 3.14", "C 0.52 0.82 3.13", "S -0.16 -0.53 2.08", "H 2.44 1.50 3.78", "H 2.38 -0.25 3.49", "H 2.44 0.87 2.13", "H 0.10 0.66 4.12", "H 0.17 1.77 2.72", "H -1.48 -0.29 2.27"], "nearest_atoms_of_the_slab": ["Cu 0.00 0.00 0.00", "O 0.21 3.14 0.77", "Cu 3.46 -0.14 -0.15", "O -3.05 -1.66 0.54", "Cu 1.70 2.43 0.04", "O 3.29 1.67 -0.49", "Cu -3.07 0.00 -0.16", "Cu -1.32 2.50 0.06", "Cu -1.51 -2.28 -0.20", "O 3.37 -1.80 0.56", "Cu 1.81 -2.34 -0.19", "O 0.14 -3.06 -0.49", "O -2.93 1.81 -0.49", "Cu 4.69 2.83 -0.19"]}}, "orbital_levels_from_the_vacuum_eV": {"about": "A thin slab's edges differ from a thick crystal's, and may be those of either face. An empty level within 1.2 eV of the vacuum is left out.", "r²SCAN+rVV10": {"clean_slab_over_the_whole_zone": {"highest_filled": -5.16, "lowest_empty": -4.29}, "free_adsorbate": {"highest_filled": -5.78}, "with_the_adsorbate_on_the_mesh": {"highest_filled": -4.22, "lowest_empty": -3.34, "shares_of_those_on_the_adsorbate": [0.0, 0.01]}}, "HSE06": {"clean_slab_over_the_whole_zone": {"highest_filled": -5.8, "lowest_empty": -3.76}, "free_adsorbate": {"highest_filled": -6.4}, "with_the_adsorbate_on_the_mesh": {"highest_filled": -4.83, "lowest_empty": -2.81, "shares_of_those_on_the_adsorbate": [0.0, 0.01]}}}, "notes_on_the_results": {"doubts": ["An atom of the slab more than 5 Å from the adsorbate moved by 0.6 Å, so the value may depend on the size of the cell."]}, "runs_below": "They are those on the slab with its adsorbate, and any that ran out of memory. The references' had like inputs, and are left out with their warnings. The first steps were stopped after six on purpose, which the DFT code can call a failure.", "run_times": ["search for poses with the learned potential PET-MAD-S 1.6.0 and D3 (105 atoms): 1,462 s on 16 vCPUs (AMD EPYC).", "r²SCAN+rVV10 first steps from several poses in the DFT code, 3 runs (105 atoms): 172 to 366 s each on 8 vCPUs (AMD EPYC).", "r²SCAN+rVV10 relaxation, 4 runs (105 atoms): 39 to 216 s each on 8 vCPUs (AMD EPYC).", "run in the DFT code that needed more memory, 2 runs: 175 to 209 s each on 8 vCPUs (AMD EPYC).", "r²SCAN+rVV10 single point, 2 runs (105 atoms): 115 to 160 s each on 16 vCPUs (AMD EPYC).", "rev-vdW-DF2 and RPBE single points (105 atoms): 48 s on 8 vCPUs (AMD EPYC).", "HSE06 single point (105 atoms): 18 s on one H200.", "ωB97M-V single point (105 atoms): 51 s on one H200."]}